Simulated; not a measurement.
{"formula": "Cd0.875Ti0.125S", "space_group": "P6_3mc", "property": "random alloy", "of": {"alloy": "Cd1-xTixS", "x": 0.125}, "method": {"name": "r²SCAN+rVV10 on a special quasirandom cell of 64 atoms, at 0 K and without the entropy of mixing", "program": "The DFT code, and icet 4.0 for the arrangement", "known_error": "We have no test on such alloys, and in our tests on eight alloys of two metals, the mixing energy missed the measured or fitted one by 17 meV per atom on average, and by 48 in Cu–Au."}, "notes": ["In our tests on metals, r²SCAN made strong magnets' moments 14% too large on average, and gave moments to many that have no magnetic order, which can also shift a mixing energy.", "Without a U, r²SCAN's gap in a compound with moments on an open d shell can be several times too narrow, or missing.", "The cell holds only 4 Ti atoms, so it is a rough stand-in for a random alloy.", "The distances are means over each shared site's 4 nearest atoms.", "The formation energy is relative to hcp Cd, ω-Ti (lower in r²SCAN+rVV10 than its usual form) and orthorhombic S₈."], "caution": "Some of these results are doubtful; see the notes after them.", "values": {"mixing_energy_meV_per_atom": 41.6, "interaction_parameter_eV_per_shared_site": 0.76, "formation_energy_eV_per_atom": -0.814, "net_spin_moment_μB_per_atom": 0.12, "mean_sizes_of_spin_moments_in_atomic_spheres_μB": {"Ti": 1.37}, "density_g_per_cm3": 4.56, "volume_Å3_per_atom": 24.82, "volume_above_vegards_law_percent": 2.8, "mean_nearest_neighbour_distances_Å": {"Cd–S": 2.54, "Ti–S": 2.46}}, "structure": {"cell": {"a": 4.133, "c": 6.711}, "sites": [[{"Cd": 0.875, "Ti": 0.125}, "2b", "1/3", "2/3", 0], ["S", "2b", "1/3", "2/3", 0.3771]], "relaxed_in": "r²SCAN+rVV10", "starting_structure": "one between the relaxed CdS and TiS, both begun in the structure of CdS, which is a measured one from the Crystallography Open Database"}, "ground_state": {"method": "r²SCAN+rVV10", "program": "dft", "energy_above_hull_meV_per_atom": 86}, "notes_on_the_results": {"notes": ["Those differ slightly, which adds to the error of any difference between the runs, and can by itself fail a check.", "The cell has no gap in r²SCAN+rVV10, so HSE06 wasn't run.", "TiS relaxes far from this structure, into space group P6_3/mmc, and the mixing energy and Vegard's law are taken from that form.", "By a learned potential, TiS would distort in this structure and gain 1 meV per atom. Its energy and volume leave that out, while the alloy's cell was free to distort, so the mixing energy may be too low, and the departure from Vegard's law may be the distortion's.", "Among measured and predicted phases the hull is of CdS (P6_3mc) and TiS (P-6m2), and lies 44 meV per atom below those end members.", "The mixing energy takes the end members on the cell's own k-points, and would be 41.6 meV per atom with them on their usual meshes. In our tests on small cells of metals, the k-points left errors of up to 4 meV per atom in the mixing energy.", "Neither end member was found to have moments, and the cell was started with parallel spins on Ti. Another cell, which was started without spin, gave a mixing energy of 76.2 meV per atom, at x = 0.125. No other start was tried, so a lower state may exist.", "The structure is the supercell's average, in CdS's symmetry, and the atoms lie up to 0.13 Å from its sites. A learned potential took the relaxation's first steps, and DFT finished it."]}, "run_times": {"this_property": ["r²SCAN+rVV10 single point, 2 runs (4 atoms): 6 s (144 k-points, spin-polarised) and 7 s (486 k-points) on 4 vCPUs (AMD EPYC).", "r²SCAN+rVV10 relaxation (4 atoms, 144 k-points, 5 steps): 4 s on 4 vCPUs (AMD EPYC 9R45).", "r²SCAN+rVV10 single point with band energies, 2 runs (4 atoms, 144 k-points): 6 s (bands at 3 k-points) and 7 s (bands at 64 k-points) on 4 vCPUs (AMD EPYC).", "The learned potential PET-MAD, first guess at the structure, which DFT may not use (4 atoms): 12 s on 4 vCPUs (AMD EPYC).", "r²SCAN+rVV10 single point, 19 runs: from 6 s (4 atoms, 147 k-points, spin-polarised) to 17 s (4 atoms, 1,024 k-points) on 4 vCPUs (AMD EPYC), summing to 2.9 min.", "r²SCAN+rVV10 single point, 7 runs: from 8 s (8 atoms, 300 k-points, spin-polarised, light settings) to 9.2 min (64 atoms, 4×4×4 k-mesh, spin-polarised) on 16 vCPUs (AMD EPYC), summing to 14 min.", "r²SCAN+rVV10 relaxation, 6 runs (4 atoms): from 7 s (648 k-points, 4 steps) to 14 s (486 k-points, 9 steps) on 4 vCPUs (AMD EPYC), summing to 64 s.", "r²SCAN+rVV10 relaxation, 12 runs: from 10 s (8 atoms, 288 k-points, 6 steps) to 4.5 min (64 atoms, 3×3×3 k-mesh, spin-polarised, 4 steps) on 16 vCPUs (AMD EPYC), summing to 11 min.", "r²SCAN+rVV10 relaxation, 6 runs (4 atoms): from 12 s (648 k-points, 3 steps) to 3.6 min (486 k-points, spin-polarised, 12 steps) on 16 vCPUs (AMD EPYC), summing to 9.6 min.", "r²SCAN+rVV10 single point with band energies (4 atoms, 800 k-points, bands at 248 k-points): 7 s on 4 vCPUs (AMD EPYC).", "The learned potential PET-OMat, relaxations of the shaken end members, with the choice of their supercell (64 atoms): 41 s on 4 vCPUs (AMD EPYC).", "icet and the learned potential PET-OMat, search for a special quasirandom structure, and its relaxation to start DFT from (64 atoms): 30 s on 4 vCPUs (AMD EPYC).", "r²SCAN+rVV10 relaxation, unconverged, 3 runs (64 atoms, 3×3×3 k-mesh, 6 steps): 5.5 to 6.2 min each on 16 vCPUs (AMD EPYC), summing to 17 min.", "Together these used 15 vCPU-hours.", "Its runs, timed or not, include those on its pure end members."]}}